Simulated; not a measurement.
{"formula": "Co2MnGe", "space_group": "Fm-3m", "property": "surface energy and work function", "of": {"face": "(1 1 1)", "terminations": ["half a plane of Co, with Ge at 0.82 Å beneath it as cut", "half a plane of Co, with Mn at 0.82 Å beneath it as cut"]}, "method": {"name": "r²SCAN on a slab", "program": "dft", "known_error": "In our r²SCAN tests on four faces of Fe and Ni, work functions were 0.25 to 1.0 eV too low, and Fe's mean surface energy matched measurement; other magnets' are untested."}, "notes": ["The slab was started in the crystal's magnetic order, and no other was tried at the face.", "The surface stress is rough: in our test on one face of a metal, it went from 0.8 to 1.9 N/m with the mesh and the thickness.", "The moments are sizes, for each element's outermost atoms, however deep those lie. Each is within a sphere whose radius is about 0.4 of its atom's shortest bond, so a change in that bond at the face changes the value by that alone.", "The cut leaves half of one plane on each side, and a face that ends in a whole plane can have very different values.", "The cut breaks 21.4 Co–Co (2.84 Å), 21.4 Co–Ge (2.46 Å), 21.4 Co–Mn (2.46 Å) and 21.4 Mn–Ge (2.84 Å) bonds per nm², for the two new faces together.", "The slab's two sides differ, so its energy and stress are their means, and any pair of numbers is in the order of the terminations.", "The slab is bare and stoichiometric. A learned potential (PET-OMat) chose its cut and starting positions, from which r²SCAN relaxed it, with its middle held. A reconstruction may have been missed, and no other thickness was tried.", "The remaining notes are on the crystal's structure and ground state.", "r²SCAN can give a metal moments that are too large, or that the real one lacks, and can choose the wrong order."], "structure": {"cell": {"a": 5.685}, "sites": [["Co", "8c", 0.25, 0.25, 0.25], ["Mn", "4a", 0, 0, 0], ["Ge", "4b", 0.5, 0.5, 0.5]], "relaxed_in": "r²SCAN", "starting_structure": "a calculated one from the Materials Project", "slab": {"atoms": 32, "thickness_A": 13.1, "surface_cell": {"a": 4.02, "b": 6.96, "gamma": 90.0}}}, "values": {"mean_surface_energy_J_per_m2": 2.34, "work_function_eV": [4.22, 3.89], "mean_tensile_surface_stress_averaged_over_directions_N_per_m": 1.2, "outer_atoms_move_out_from_slab_middle_A": [{"Co": -0.16}, {"Co": -0.06}], "moment_within_spheres_of_topmost_atoms_μB": [{"Co": 1.89, "Mn": 3.28}, {"Co": 1.82, "Mn": 3.7}], "their_moment_within_spheres_in_the_crystal_μB": [{"Co": 1.04, "Mn": 3.17}, {"Co": 1.04, "Mn": 3.17}]}, "ground_state": {"method": "r²SCAN", "program": "dft", "energy_above_hull_meV_per_atom": 0, "magnetic_order": "ferromagnetic"}, "notes_on_the_results": {"notes": ["Another cut of this face gives 2.38 J/m², as the mean of its two sides.", "Another cut of this face gives 2.44 J/m²."]}, "run_times": {"this_property": ["The learned potential PET-OMat, screening and relaxations of candidate slabs, 3 runs (at most 96 atoms): from 19 s (1 face) to 69 s (7 faces) on 16 vCPUs, summing to 1.9 min.", "r²SCAN relaxation in a fixed cell, 5 runs (spin-polarised, cell with vacuum): from 4.7 min (16 atoms, 81 k-points, 6 steps) to 21 min (32 atoms, 54 k-points, 6 steps) on 16 vCPUs (AMD EPYC), summing to 67 min.", "r²SCAN single point, 6 runs (spin-polarised): from 50 s (16 atoms, 196 k-points, cell with vacuum) to 19 min (32 atoms, 112 k-points, cell with vacuum) on 16 vCPUs, summing to 34 min.", "r²SCAN single point, 3 runs (4 atoms, spin-polarised): from 72 s (4,508 k-points) to 3.1 min (4,620 k-points) on 4 vCPUs, summing to 6.9 min.", "r²SCAN relaxation in a fixed cell, with its SCF unconverged (16 atoms, 81 k-points, spin-polarised, cell with vacuum, 1 step): 2.0 min on 16 vCPUs (AMD EPYC).", "Together these used 28 vCPU-hours.", "These runs were for 5 cuts of its faces together."]}}